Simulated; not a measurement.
{"formula": "CsTb2Ag3Se5", "space_group": "Cmcm", "property": "Bader charges", "method": {"name": "r²SCAN+rVV10, with Bader's analysis of the density", "program": "our DFT code", "known_error": "In our tests on ten compounds of lanthanides with 4f in the core, our DFT code's charge on the lanthanide was 0.03 to 0.08 e higher than VASP's, and no other element's differed by more."}, "notes": ["Sites are numbered by element in the order of the structure's list, and are given only where an element's atoms differ by 0.05 e or more.", "A Bader charge is not an oxidation state: in a salt it's usually smaller, and in an alloy it also counts how the atoms share the space.", "Our own script averages the atoms' charges, and gives any maximum of the density on a bond between two like atoms of a non-metal or metalloid to those atoms.", "The remaining notes are on the crystal's structure and ground state.", "Tb is calculated as trivalent, with its 4f electrons held in the core, so their moment and levels are left out. Its PAW file is pslibrary's, regenerated with an added f projector that was set by agreement with VASP.", "r²SCAN+rVV10 puts Cu's and Ag's filled d levels too high, so such a compound's gap is typically 0.6 to 1.1 eV too narrow, and can close."], "structure": {"cell": {"a": 4.266, "b": 15.398, "c": 17.423}, "sites": [["Cs", "4c", 0, 0.0605, 0.25], ["Ag", "4c", 0, 0.3434, 0.25], ["Ag", "8f", 0, 0.4178, 0.5405], ["Tb", "8f", 0, 0.1932, 0.5954], ["Se", "4c", 0, 0.7458, 0.25], ["Se", "8f", 0, 0.1807, 0.0698], ["Se", "8f", 0, 0.4316, 0.1168]], "relaxed_in": "r²SCAN+rVV10", "starting_structure": "a measured one from the Crystallography Open Database"}, "values": {"mean_charges_e": {"Cs": 0.79, "Ag": 0.25, "Tb": 1.87, "Se": -1.06}, "charges_of_unlike_sites_e": {"Ag1": 0.19, "Ag2": 0.29, "Se1": -1.01, "Se2": -1.11, "Se3": -1.03}, "mean_basin_volumes_Å3": {"Cs": 35.2, "Ag": 21.6, "Tb": 16.8, "Se": 30.5}}, "ground_state": {"method": "r²SCAN+rVV10", "program": "our DFT code", "energy_above_hull_meV_per_atom": 0, "magnetic_order_without_4f_moments": "none"}, "run_times": {"this_property": ["Our DFT code, r²SCAN+rVV10 single point with Bader charges (22 atoms, 80 k-points): 27 s on 16 vCPUs (AMD EPYC)."]}}